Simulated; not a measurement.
{"formula": "Ca3PuTe4", "space_group": "P4/mmm", "property": "plasma frequency and Fermi velocity", "method": {"name": "r²SCAN+rVV10", "program": "The DFT code and BoltzTraP2 26.3.1", "known_error": "In our tests on 28 metals, its plasma frequencies missed the measured ones by 13% in the median and were mostly too high, most of all in the magnets Fe and FeSn, at 1.7 and 2.6 times the measured."}, "notes": ["BoltzTraP2 interpolated the bands from 312 irreducible k-points. The sums over the Fermi surface are at 300 K, without spin–orbit coupling. The plasma frequency is Drude's, unscreened. All electrons are taken to have one mean free path λ, which isn't calculated. Correlations that make electrons heavier are left out.", "In reality an actinide's 5f bands are much changed by spin–orbit coupling and by correlation, which are left out, so these figures are only a rough guide wherever those bands reach the Fermi level.", "These are the figures of the magnetic order that is given, and can change much with that order.", "The remaining notes are on the crystal's structure and ground state.", "A partly filled 5f shell has several states in r²SCAN, and a calculation can end in one that is up to 0.1 eV per atom above the lowest, with another gap and another ranking of the magnetic orders. In our tests, r²SCAN's volumes for metals with moments on plutonium ran from 6% too small to 10% too large.", "The ground state's moments on plutonium are the spins alone, without the orbital moments that spin–orbit coupling brings. The real moments on plutonium, and their order, may be quite different, and in many such metals they vanish.", "DFT can miss strong correlation in the 5f bands of plutonium, so the real states at the Fermi level may be quite different.", "r²SCAN+rVV10 can give a metal moments that are too large, or that the real one lacks, and can choose the wrong order."], "caution": "Some of these results are doubtful; see the notes after them.", "structure": {"cell": {"a": 4.478, "c": 12.74}, "sites": [["Ca", "1a", 0, 0, 0], ["Ca", "2h", 0.5, 0.5, 0.2492], ["Pu", "1b", 0, 0, 0.5], ["Te", "1c", 0.5, 0.5, 0], ["Te", "1d", 0.5, 0.5, 0.5], ["Te", "2g", 0, 0, 0.2482]], "relaxed_in": "r²SCAN+rVV10", "starting_structure": "a calculated one from the Alexandria database"}, "values": {"plasma_frequency_eV": 0.94, "rms_fermi_velocity_1e5_m_per_s": 2.36, "resistivity_times_mean_free_path_1e-16_ohm_m2": 138, "lowest_plasma_frequency_eV": 0.31, "highest_plasma_frequency_eV": 1.13, "resistivity_times_mean_free_path_along_best_axis_1e-16_ohm_m2": 95.2, "resistivity_times_mean_free_path_along_worst_axis_1e-16_ohm_m2": null}, "ground_state": {"method": "r²SCAN+rVV10", "program": "dft", "energy_above_hull_meV_per_atom": 14, "magnetic_order": "antiferromagnetic", "kind_of_order_is_decided_in_this_method": false}, "notes_on_the_results": {"notes": ["The plasma frequency is 1.13 eV in the ab plane and 0.31 along c, with a root mean square of 0.94. On their own k-mesh, these sums have 0.19 states per eV and atom at the Fermi level.", "The resistivity times λ is 95.2 × 10⁻¹⁶ Ω m² in the ab plane and 1400 along c, with a harmonic mean of 138. A product of over 999 isn't given as a value, since it is only rough, and the k-mesh's noise can make it far too low.", "In this method it has few carriers, whose number rests on a slight overlap of the bands, so these figures are only rough.", "The remaining notes are on the crystal's structure and ground state.", "The magnetic order is undecided, since the lowest states are too close to rank with confidence.", "Spin–orbit coupling takes the ground state's density of states at the Fermi level from 0.20 to 0.85 per eV per atom. So large a change may come from a sharp peak, and is then unreliable."]}, "run_times": {"this_property": ["r²SCAN+rVV10 single point with band energies, 7 runs (16 atoms, 196 k-points, spin-polarised): from 73 s (bands at 28 k-points) to 7.0 min (bands at 320 k-points) on 16 vCPUs (Intel Xeon), summing to 28 min.", "BoltzTraP2, band interpolation and Boltzmann transport, 4 runs (16 atoms, 16 bands): from 3 s (63 irreducible k-points) to 5 s (312 irreducible k-points) on 4 vCPUs (AMD EPYC), summing to 15 s.", "Together these used 7.6 vCPU-hours."]}}